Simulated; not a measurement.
{"material": "amorphous Ge₅Se₈₅Te₁₀", "family": "infrared chalcogenide glasses", "design": {"base": "Se", "second": "Ge", "second_percent": 5, "third": "Te", "third_percent": 10, "fourth": null, "fourth_percent": 0}, "nominal_atomic_percent": {"Ge": 5.0, "Se": 85.0, "Te": 10.0}, "method": "One cell of this glass, which learned potentials quenched from the melt and DFT then relaxed. One cell's values scatter about the glass's. The melts were cooled under a load, which was chosen to bring six trial glasses near their measured densities. So fast a quench leaves more disorder than a real glass has, and the composition may really crystallise or unmix. VASP then calculated the cells in r²SCAN+rVV10 at one k-point, without spin. A cell counts as relaxed if no force is over 0.15 eV/Å. A learned potential proposes how the ions follow a strain or a field, and directions in which it slides are pinned. That can leave one cell's modulus a fifth too high. The moduli are Voigt's averages, an upper bound. Neighbours are counted within 0.4 Å of the sum of their covalent radii but not across four-membered rings, and their means are over the atoms. The mean bond length averages each kind of bond's median. The formation energy is from the elements' crystals and molecules, whose runs had their own cutoff and k-meshes, with no correction. The electrons' responses are plain r²SCAN's. The spectrum is of independent electrons on a finer mesh, with the empty bands raised by HSE06's shift. Tauc's line is fitted where α is 100,000 to 400,000 per cm. The index is at 1550 nm, from that spectrum alone. The index leaves out the defects' absorption, below the Tauc gap or under 0.25 eV in r²SCAN. A nearly gapless cell's index can be a fifth from the others'.", "check_against_measurements": {"summary": "Against measurements on chalcogenide films and glasses, this method's mean error, and its root-mean-square error in a change, were: density 3% low and 4% (32 cases, and 1 with no value); Young's modulus 14% low and 20% (32 cases); index 7% high and 11% (18 cases); dielectric constant κ 4% high and 24% (8 cases, and 2 with no value); Tauc gap 22% low and 29% (27 cases). Over amorphous materials of all sorts, they were 1% high and 2% for 50 bond lengths, and 1% high and 13% for 53 coordination numbers. Between like materials the Tauc gap did no better than predicting no change. There were too few cases to judge dielectric constant κ. No formation energy or thermal conductivity was compared.", "properties": {"density": {"bar": "met", "least_change_taken_as_resolved": "10%"}, "Young's modulus": {"bar": "missed, with an error in a change of 20%, against a bar of 13% and 44% for predicting no change", "least_change_taken_as_resolved": "22%"}, "refractive index": {"bar": "missed, with an error in a change of 11%, against a bar of 3.5% and 22% for predicting no change", "least_change_taken_as_resolved": "13%"}, "mean bond length": {"bar": "missed, with an error in a change of 2.7% among films, against a bar of 2% and 22% for predicting no change", "least_change_taken_as_resolved": "4%"}, "mean coordination number": {"bar": "missed, with an error in a change of 13% (15% among films), against a bar of 10% and 69% for predicting no change", "least_change_taken_as_resolved": "17%"}}, "failed": {"Tauc gap, between like materials": "an error in a change of 29%, against a bar of 9% and 24% for predicting no change"}}, "atoms_in_the_cell": {"Ge": 5, "Se": 85, "Te": 10}, "density_g_per_cm3": 4.371, "youngs_modulus_gpa": 13.077, "mean_coordination": 2.14, "mean_bond_length_angstrom": 2.415, "formation_energy_ev_per_atom": 0.052, "bulk_modulus_gpa": 10.814, "shear_modulus_gpa": 5.036, "failures": [], "structure_from_the_learned_potential": {"cubic_cell_side_angstrom": 14.597, "positions_angstrom": {"Ge": [[0.297, 13.569, 10.938], [7.349, 10.301, 8.461], [10.728, 4.569, 10.766], [7.74, 3.601, 12.085], [2.806, 0.216, 8.695]], "Se": [[5.463, 1.108, 11.062], [3.129, 13.376, 1.307], [5.541, 14.584, 3.273], [2.118, 5.167, 2.59], [8.33, 1.314, 5.525], [3.666, 12.7, 12.033], [11.481, 0.754, 0.989], [7.324, 12.873, 13.947], [12.758, 0.669, 4.431], [3.1, 3.997, 8.814], [13.76, 12.864, 8.981], [10.926, 2.469, 11.871], [6.311, 12.46, 8.809], [14.374, 11.846, 1.514], [9.717, 11.006, 11.834], [12.037, 11.477, 4.3], [9.453, 10.651, 7.518], [2.508, 13.159, 4.814], [1.231, 4.413, 0.547], [11.033, 3.667, 4.545], [12.187, 4.429, 0.97], [8.203, 13.811, 8.621], [8.743, 13.103, 12.06], [14.04, 3.438, 12.729], [5.695, 5.982, 13.785], [10.405, 4.161, 8.442], [7.309, 5.446, 4.617], [11.443, 7.478, 8.36], [8.691, 13.731, 6.298], [2.854, 8.248, 14.071], [13.602, 13.219, 5.02], [11.989, 11.121, 12.468], [8.851, 7.146, 2.138], [0.582, 3.831, 5.767], [4.854, 10.678, 3.525], [4.138, 4.079, 3.131], [14.197, 5.352, 4.278], [2.708, 9.41, 7.682], [11.161, 13.032, 0.768], [2.659, 5.878, 11.749], [0.552, 9.514, 8.634], [9.954, 8.686, 5.047], [0.23, 1.389, 13.595], [12.019, 5.707, 5.154], [1.549, 12.372, 14.549], [10.318, 3.928, 2.311], [12.008, 9.257, 9.672], [7.389, 9.097, 10.502], [13.581, 6.467, 7.772], [1.477, 4.16, 10.603], [1.162, 10.289, 4.123], [8.405, 3.359, 14.352], [1.687, 11.635, 11.207], [6.488, 1.216, 1.475], [8.671, 5.643, 11.302], [11.47, 0.798, 7.58], [6.689, 9.315, 3.001], [4.769, 10.8, 12.835], [5.006, 7.306, 8.252], [2.905, 12.442, 8.392], [8.806, 1.761, 11.052], [8.262, 14.37, 0.93], [12.632, 5.8, 11.332], [5.38, 3.349, 11.785], [4.151, 12.66, 6.374], [10.642, 8.532, 2.854], [0.315, 7.322, 9.443], [6.131, 8.99, 6.823], [13.412, 10.004, 0.515], [6.519, 4.443, 6.614], [2.377, 0.933, 4.991], [13.447, 14.294, 12.706], [1.741, 0.841, 10.705], [6.797, 8.143, 13.989], [12.084, 6.706, 0.451], [12.352, 2.928, 8.072], [2.06, 9.172, 2.168], [5.061, 1.094, 8.747], [11.653, 13.847, 9.314], [6.697, 4.698, 0.794], [1.279, 1.093, 7.054], [13.472, 1.047, 2.16], [8.978, 7.514, 14.418], [6.849, 5.848, 8.44], [4.977, 11.948, 1.462]], "Te": [[14.388, 7.854, 1.775], [5.298, 6.414, 3.414], [2.491, 5.317, 6.779], [8.076, 10.466, 5.132], [12.045, 8.269, 12.14], [2.47, 8.47, 5.33], [1.049, 6.648, 13.656], [4.883, 9.109, 10.866], [10.119, 12.539, 3.081], [5.793, 1.543, 5.26]]}}, "structure_relaxed_by_dft": {"cubic_cell_side_angstrom": 14.694, "positions_angstrom": {"Ge": [[0.363, 13.833, 11.137], [7.605, 10.356, 8.719], [10.458, 4.717, 10.753], [7.424, 3.694, 12.17], [2.883, 0.052, 8.7]], "Se": [[5.406, 1.194, 11.051], [3.263, 13.475, 1.662], [5.858, 14.329, 3.581], [1.89, 4.294, 2.077], [8.291, 1.443, 6.056], [3.734, 12.905, 12.099], [11.912, 1.001, 1.352], [7.635, 13.268, 14.222], [12.847, 0.43, 4.72], [2.785, 3.92, 8.705], [13.62, 13.047, 9.412], [10.642, 2.6, 11.819], [6.495, 12.488, 9.024], [14.381, 12.235, 1.403], [10.204, 11.186, 12.546], [12.236, 11.451, 3.97], [9.696, 10.666, 7.727], [2.51, 12.546, 5.069], [2.466, 4.899, 14.523], [10.199, 4.436, 4.851], [12.486, 3.919, 0.295], [8.429, 13.777, 8.96], [9.117, 13.284, 12.442], [13.822, 3.468, 13.012], [5.751, 6.642, 13.608], [10.334, 4.455, 8.386], [6.773, 5.769, 4.704], [11.938, 7.948, 8.272], [8.905, 13.952, 6.65], [2.467, 8.846, 13.825], [13.443, 13.025, 5.389], [12.557, 11.415, 12.738], [8.673, 6.634, 2.277], [0.312, 3.304, 5.55], [5.066, 10.564, 3.744], [3.874, 4.371, 3.25], [13.885, 4.788, 4.107], [2.718, 8.933, 6.313], [11.256, 13.485, 0.915], [2.726, 6.177, 11.644], [1.301, 9.657, 8.026], [9.849, 8.697, 5.346], [0.402, 1.648, 13.778], [12.088, 5.828, 5.182], [1.652, 12.832, 0.132], [9.784, 4.465, 2.573], [12.553, 9.4, 9.878], [7.759, 9.37, 10.878], [14.006, 6.646, 7.694], [1.433, 4.545, 10.54], [1.798, 9.573, 2.539], [7.834, 3.553, 14.524], [1.663, 11.842, 11.465], [6.378, 1.067, 1.74], [8.45, 5.775, 11.471], [11.629, 1.109, 7.895], [7.131, 9.714, 3.054], [4.825, 11.103, 13.077], [5.332, 7.308, 8.684], [3.047, 12.363, 8.62], [8.487, 1.88, 11.082], [8.458, 0.161, 1.166], [12.544, 5.795, 11.223], [5.084, 3.439, 11.723], [4.286, 12.402, 6.591], [10.241, 8.31, 3.107], [0.852, 7.596, 9.109], [6.246, 8.982, 7.253], [13.502, 10.51, 0.104], [6.234, 4.452, 6.6], [2.313, 0.188, 4.945], [13.785, 14.528, 13.054], [1.786, 0.956, 10.626], [7.247, 8.388, 14.322], [12.26, 6.238, 0.351], [12.385, 3.336, 8.156], [3.442, 8.407, 1.194], [5.091, 1.065, 8.7], [11.837, 14.525, 9.836], [6.04, 4.961, 0.528], [1.297, 0.685, 7.014], [13.884, 0.873, 2.617], [9.218, 7.274, 14.625], [6.965, 5.615, 8.481], [4.929, 11.826, 1.67]], "Te": [[14.225, 7.473, 1.487], [4.553, 6.802, 4.034], [2.169, 4.878, 6.47], [8.27, 10.753, 5.313], [12.195, 8.101, 12.187], [1.141, 8.032, 4.473], [0.886, 6.757, 13.669], [5.25, 9.277, 11.244], [10.189, 12.6, 3.122], [5.795, 1.299, 5.477]]}}, "run_times": ["melt and quench on a learned NEP in LAMMPS, and an anneal on PET-MAD-S 1.6, 6 runs (100 atoms): 1,049 to 1,454 s each on 4 vCPUs (AMD EPYC).", "r²SCAN+rVV10 relaxation in VASP, 6 runs (100 atoms): 1,547 to 4,330 s each on 16 vCPUs (AMD EPYC, Intel Xeon).", "r²SCAN response to a field in VASP, 3 runs (100 atoms): 2,254 to 2,890 s each on 16 vCPUs (AMD EPYC).", "r²SCAN+rVV10 force constants in VASP, 3 runs (100 atoms): 589 to 682 s each on 16 vCPUs (AMD EPYC).", "r²SCAN+rVV10 elastic constants in VASP, 6 runs (100 atoms): 927 to 1,599 s each on 16 vCPUs (AMD EPYC, Intel Xeon).", "HSE06 levels in VASP, 4 runs (100 atoms): 192 to 347 s each on 16 vCPUs (AMD EPYC).", "r²SCAN optical spectrum in VASP, 4 runs (100 atoms): 670 to 797 s each on 16 vCPUs (AMD EPYC).", "r²SCAN response to a field in VASP, with no result: 98 s on 16 vCPUs (AMD EPYC)."]}